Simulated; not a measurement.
{"formula": "BaSrZn2O2Se2", "space_group": "P3m1", "property": "point defect", "of": {"defect": "Al on Zn's site", "site": ["Zn", "1c", "2/3", "1/3", 0.7716]}, "method": {"name": "r²SCAN supercell at one k-point, searched from several starting structures in PBEsol, corrected for its size, and set against HSE06's band edges", "program": "VASP 6.6.1, with our DFT code for the band edges and the permittivity, and pydefect 0.10.1 for the correction"}, "notes": ["Charges from +1 to −1 were calculated, in a supercell of 56 atoms whose images lie 10.8 Å apart. There, at one mean-value k-point, away from Γ, VASP relaxed eleven defect structures with PBEsol, and then, with r²SCAN, the best at each charge that the defect held. A relaxation stops, often at its first step in the second functional, once it is predicted to gain under 4 meV more in the first or 8 meV in the second, and that gain is counted. One that runs out of steps may have up to 50 meV left. The size correction (after Kumagai and Oba) uses a static permittivity of 9.0 to 11.9 by axis. Of two sites it is on the one that is lowest at a charge of +1, by 0.04 eV in PBEsol. Its other charges were started only there, and on another site its levels may differ.", "O₂ is taken as no richer than at 1000 K and 1 bar, and all else is at 0 K.", "The remaining notes are on the crystal's structure and ground state.", "The gap in r²SCAN is typically 20 to 30% too narrow, by our tests."], "caution": "Some of these results are doubtful; see the notes after them.", "values": {"host_band_gap_eV": 3.14, "stable_charges": [1, 0], "transition_levels": [{"charges": "+1/0", "above_valence_band_eV": 3.11, "below_conduction_band_eV": 0.03, "kind": "shallow donor"}], "formation_energy_with_fermi_level_at_valence_band_top_eV": {"+1": 0.45, "0": 3.56, "-1": 7.26}, "formation_energy_with_fermi_level_in_mid_gap_eV": 2.02, "growth_for_these_energies": {"favours_the_defect": "most", "chemical_potentials_from_elements_at_0_K_eV": {"Al": -3.62, "Zn": 0.0}, "in_equilibrium_with": ["the phases into which the crystal would decompose, in its place", "elemental Zn", "solid BaSe from the Materials Project", "solid ZnO from the Materials Project", "solid SrSe from the Materials Project", "solid Ba₂ZnSe₃ from the Materials Project", "solid BaSrAl₄O₈ from OQMD"]}}, "structure": {"cell": {"a": 4.091, "c": 12.048}, "sites": [["Ba", "1a", 0, 0, 0], ["Sr", "1b", "1/3", "2/3", 0.4996], ["Zn", "1c", "2/3", "1/3", 0.2891], ["Zn", "1c", "2/3", "1/3", 0.7716], ["O", "1c", "2/3", "1/3", 0.4456], ["O", "1c", "2/3", "1/3", 0.9285], ["Se", "1a", 0, 0, 0.6974], ["Se", "1b", "1/3", "2/3", 0.2145]], "relaxed_in": "r²SCAN", "starting_structure": "a calculated one from the Open Quantum Materials Database"}, "ground_state": {"method": "r²SCAN", "program": "our DFT code", "energy_above_hull_meV_per_atom": 24, "magnetic_order": "none"}, "notes_on_the_results": {"notes": ["Aligned by the mean electrostatic potential, HSE06's valence-band top lies 0.39 eV below r²SCAN's, and its conduction-band bottom 0.18 eV above r²SCAN's, whose gap is 2.57 eV with the supercell's settings. Unless it is said below, a deep level stays put while those edges move, so its depth changes by that edge's shift.", "The level (+1/0) is shallow: no deeper state of its electron was found by a search that began in PBEsol, and a hydrogen-like model with a calculated band mass of 0.22 free-electron masses binds it by roughly 0.026 eV. No negative state was found to be stable in the gap (though the crossing (+1/−1) lies only 0.27 eV inside the conduction band).", "At a charge of +1, it has 1 O at 1.71 Å and 3 Se at 2.44 Å, where Zn had 1 O at 1.89 Å and 3 Se at 2.53 Å.", "At a charge of −1 it or the atoms near it can rearrange, but the best such structure that was found misses being stable by 0.56 eV where it comes nearest: it has 1 O at 1.74 Å and 2 Se at 2.42 to 2.45 Å, where Zn had 1 O at 1.89 Å and 3 Se at 2.53 Å (of which 1 Se is now 3.41 Å away), and lies 0.9 Å off the site, and one Zn atom has moved 1.3 Å towards the defect's site.", "These energies put the crystal 24 meV per atom above its competing phases of other formulas, which is within the functional's error, so it is taken as level with them, which narrows the chemical potentials' range or fixes them.", "At a charge of −1 the extra electrons spread widely from each of the search's usual starting structures that settled in PBEsol, whose conduction band lies too low. So three distorted starting structures were relaxed again at a k-point where that band lies 0.79 eV higher. The lowest structure that kept those electrons localised was relaxed in r²SCAN at the usual k-point, and kept them there too.", "Only the nearest neighbours are listed, so longer bonds may be left out. HSE06 often makes so wide a gap too narrow, by a few tenths of an eV or, in the widest, by over 2 eV, so levels may lie further from one edge or both than is given, and one just inside the true gap may be missed. The edges' error also passes into the formation energies of charged states, and of those with a shallow or localised carrier."], "on_the_method": {"known_error": "Twenty donors' levels were 0.15 eV from measured ones on average, but the seven deeper than 0.1 eV were 0.4 off and the worst 1.4; formation energies were 0.5 eV off for Schottky and Frenkel pairs, nearly all in halides, and a like calculation of neutral oxygen vacancies was 0.8 eV off."}}, "run_times": {"this_property": ["Our DFT code, r²SCAN single point (8 atoms, 72 k-points): 9 s on 4 vCPUs (AMD EPYC).", "Our DFT code, HSE06 single point (8 atoms, 72 k-points): 26 s on 16 vCPUs (AMD EPYC).", "Our DFT code, r²SCAN single point with band energies (8 atoms, 144 k-points, bands at 4 k-points): 9 s on 4 vCPUs (AMD EPYC).", "Our DFT code, r²SCAN DFPT Γ-point phonons, permittivity and Born charges with their ground state (8 atoms, 144 k-points, further k-points of its own for the field's response): 45 s on 16 vCPUs (AMD EPYC).", "pydefect, finite-size charge corrections, 15 runs: 2 to 4 s each on 4 vCPUs, summing to 41 s.", "Its runs, timed or not, include those on the perfect crystal, and any on an element, but not those behind its hull of competing phases."]}}